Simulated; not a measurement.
{"formula": "Sr2Pt3Al4Si", "space_group": "P-4m2", "property": "Bader charges", "method": {"name": "r²SCAN, with Bader's analysis of the density", "program": "our DFT code", "known_error": "In our tests on over 100 crystals, our DFT code's and VASP's mean charges of an element differed by 0.01 e in the median, and by about 0.3 e at most, in perchlorates, where our DFT code's match a calculation with all the electrons."}, "notes": ["Sites are numbered by element in the order of the structure's list, and are given only where an element's atoms differ by 0.05 e or more.", "A Bader charge is not an oxidation state: in a salt it's usually smaller, and in an alloy it also counts how the atoms share the space.", "Our own script averages the atoms' charges, and gives any maximum of the density on a bond between two like atoms of a non-metal or metalloid to those atoms.", "Electrons between the atoms, as in an electride, count as an atom's unless the density has a maximum there.", "The values leave out spin–orbit coupling."], "structure": {"cell": {"a": 4.325, "c": 10.547}, "sites": [["Sr", "2g", 0, 0.5, 0.2457], ["Pt", "1a", 0, 0, 0], ["Pt", "2g", 0, 0.5, 0.6268], ["Al", "1c", 0.5, 0.5, 0.5], ["Al", "1d", 0, 0, 0.5], ["Al", "2g", 0, 0.5, 0.8692], ["Si", "1b", 0.5, 0.5, 0]], "relaxed_in": "r²SCAN", "starting_structure": "a calculated one from the Alexandria database"}, "values": {"mean_charges_e": {"Sr": 1.39, "Pt": -2.8, "Al": 1.74, "Si": -1.36}, "charges_of_unlike_sites_e": {"Pt1": -2.19, "Pt2": -3.1, "Al1": 1.8, "Al2": 1.79, "Al3": 1.69}, "mean_basin_volumes_Å3": {"Sr": 17.7, "Pt": 34.4, "Al": 8.3, "Si": 25.4}}, "ground_state": {"method": "r²SCAN", "program": "our DFT code", "energy_above_hull_meV_per_atom": 112, "magnetic_order": "none"}, "run_times": {"this_property": ["Our DFT code, r²SCAN single point with Bader charges (10 atoms, 432 k-points): 26 s on 4 vCPUs (AMD EPYC)."]}}